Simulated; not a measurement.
{"formula": "Pd6Cu2Ag", "space_group": "Fmmm", "property": "orbital make-up of the electronic states", "method": {"name": "r²SCAN, with Löwdin's projections of the states", "program": "our DFT code", "known_error": "In our tests on 61 crystals, our DFT code and VASP agreed within 0.05 eV on a centre and 1 point on a share nine times in ten, but another choice of orbitals often changes a share by 10 to 60% of itself, and typically moves a centre by 0.1 eV, or by 0.3 for an early metal's d and 0.7 for a metal's p."}, "notes": ["Our DFT code projects the states on free atoms' orbitals, made orthogonal by Löwdin's method, and our own script averages over energy, so counts and shares are approximate.", "A shell's centre is the mean energy of the middle 80% of its filled states, over all its element's atoms, and its marks are the means around their 10% and 90% points. Its count includes its share of the bonds, so a formally empty shell has one too.", "Energies are from the Fermi level, and states are counted down to −12 eV. A shell may have gaps between its marks, so its centre is a mean and needn't be a level. Weight in a distant band can pull a mark far out, and the centre too.", "Densities of states are of both spins, and are converged to about 5%, except beside narrow peaks and in dips. Those at the Fermi level are averaged over about 0.1 eV, so beside a steep edge they take in its tail.", "The rest of the states lies in shells that aren't named, such as most elements' outer s, or in no orbital, as between the atoms. Most metals' empty p shells aren't projected on, so their neighbours' counts and shares take in part of that weight."], "structure": {"cell": {"a": 3.856, "b": 11.634, "c": 11.601}, "sites": [["Pd", "8i", 0, 0, 0.334], ["Pd", "16m", 0, 0.1692, 0.1618], ["Cu", "8h", 0, 0.3296, 0], ["Ag", "4a", 0, 0, 0]], "relaxed_in": "r²SCAN", "starting_structure": "a calculated one from the Alexandria database"}, "values": {"filled_shells": {"Pd 4d": {"electrons_per_atom": 9.4, "centre_eV": -2.34, "lower_mark_eV": -4.5, "upper_mark_eV": -0.4}, "Cu 3d": {"electrons_per_atom": 9.8, "centre_eV": -1.96, "lower_mark_eV": -3.5, "upper_mark_eV": -0.7}, "Ag 4d": {"electrons_per_atom": 9.8, "centre_eV": -4.41, "lower_mark_eV": -5.3, "upper_mark_eV": -1.9}}, "states_at_the_fermi_level_per_eV_per_atom": 0.83, "mean_states_per_eV_per_atom_in_ranges_from_the_fermi_level": {"−1.5 to 0 eV": 1.96, "−0.3 to 0 eV": 1.62, "0 to 0.3 eV": 0.49, "0 to 1.5 eV": 0.33}, "shares_at_the_fermi_level_percent": {"Pd 4d": 79, "Cu 3d": 8, "Ag 4d": 3, "the rest": 10}, "states_at_the_fermi_level_per_eV_per_atom_of_its_element": {"Pd 4d": 0.98, "Cu 3d": 0.29, "Ag 4d": 0.19}}, "ground_state": {"method": "r²SCAN", "program": "our DFT code", "energy_above_hull_meV_per_atom": 29, "magnetic_order": "none"}, "notes_on_the_results": {"notes": ["Within 1.5 eV of the Fermi level the density of states, per eV and atom and averaged over about 0.1 eV, is highest (2.29) at the lower end of that range. Within 1.5 eV of the Fermi level it is lowest (0.25) at +1.25 eV."]}, "run_times": {"this_property": ["Our DFT code, r²SCAN single point with density of states (9 atoms, 10×10×10 k-mesh, 19×19×19 k-mesh for the density of states): 65 s on 16 vCPUs (AMD EPYC)."]}}